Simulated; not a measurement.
{"formula": "Sc3MoN4", "space_group": "P2/c", "property": "band gap", "method": {"name": "HSE06, without phonons or spin–orbit coupling", "program": "dft", "known_error": "In our one test on a magnet of a 4d or 5d metal HSE06's gap was about 2 eV wider than the measured one, and in 44 magnetic insulators of 3d metals it missed by 0.7 eV on average."}, "notes": ["Whether the gap is direct is judged in the zone of the magnetic cell, which is twice as large as the crystal's primitive cell and folds its bands.", "The remaining notes are on the crystal's structure and ground state.", "r²SCAN can choose the wrong magnetic order, or give one to a crystal that really has none."], "caution": "Some of these results are doubtful; see the notes after them.", "structure": {"cell": {"a": 5.455, "b": 6.279, "c": 5.397, "beta": 109.3}, "sites": [["Sc", "2e", 0, 0.1258, 0.25], ["Sc", "2e", 0, 0.6276, 0.25], ["Sc", "2f", 0.5, 0.3769, 0.25], ["Mo", "2f", 0.5, 0.8882, 0.25], ["N", "4g", 0.2493, 0.127, 0.0008], ["N", "4g", 0.2531, 0.3716, 0.4998]], "relaxed_in": "r²SCAN", "starting_structure": "a calculated one from the Alexandria database"}, "values": {"band_gap_eV": 1.28, "gap_type": "indirect", "least_direct_gap_eV": 1.45}, "ground_state": {"method": "r²SCAN", "program": "dft", "energy_above_hull_meV_per_atom": 0, "band_gap_eV": 0.48, "magnetic_order": "antiferromagnetic"}, "notes_on_the_results": {"notes": ["HSE06 can hold up moments and open a false gap in a compound of a 4d or 5d metal that is really a metal, as many ruthenates and molybdates are."]}, "run_times": {"this_property": ["HSE06 single point with band energies (32 atoms, 24 k-points, bands at 2 k-points, spin-polarised): 6.5 min on 16 vCPUs (AMD EPYC)."]}}